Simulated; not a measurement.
{"title": "First ligand exchange, on Si(100)-(2×1), with one OH and one H on each dimer, and every OH on the same side of the row: SiH₂Cl₂ binds at O–H and loses Cl as HCl", "sort": "first ligand exchange", "process": "Steps of this sort occur in a precursor's half-cycle of atomic layer deposition. These molecules and this surface are one of many combinations that were calculated for comparison, and need not be a working process.", "equation": "O–H* + SiH₂Cl₂ → O–SiH₂Cl* + HCl", "notation": "A star marks what is bound to the surface.", "surface": "Si(100)-(2×1), with one OH and one H on each dimer, and every OH on the same side of the row", "molecules": ["SiH₂Cl₂, dichlorosilane (DCS)", "HCl, hydrogen chloride"], "series": [{"series": "on several surfaces: SiH₂Cl₂ binds at X–H and loses Cl as HCl", "what_changes": "the surface", "here": "Si(100)-(2×1), with one OH and one H on each dimer, and every OH on the same side of the row"}, {"series": "on Si(100)-(2×1), with one OH and one H on each dimer, and every OH on the same side of the row: SiH₂L₂ binds at O–H and loses L as HL", "what_changes": "the ligand L", "here": "Cl"}, {"series": "on Si(100)-(2×1), with one OH and one H on each dimer, and every OH on the same side of the row: a precursor of Si binds at O–H and loses Cl as HCl", "what_changes": "the rest of the precursor", "here": "SiH₂Cl₂"}, {"series": "on Si(100)-(2×1), with one OH and one H on each dimer, and every OH on the same side of the row: SiH₂Cl₂ loses one Cl after another, the first as it arrives from the gas", "what_changes": "the number of ligands already lost", "here": 0}], "method": {"slab": "The slab was cut from the bulk crystal, with 7 atomic layers and an H-capped back. The lowest 2 layers and their H are held. The best arrangements from annealing with the learned potential PET-MAD-S were at most 0.01 eV lower in DFT. The cell has r²SCAN+rVV10's own lattice constants. For this record DFT relaxed all but the 32 held atoms of the slab's 84 (Si₅₆H₂₄O₄), in a periodic cell of 10.87 by 10.87 Å at 90° (1.18 nm²) that is 27.5 Å high. Any DFT that went into making the slab beforehand, as for its lattice constants, was done in our DFT code, another plane-wave PAW code.", "dft": "Plane-wave PAW DFT in VASP 6.6.1, with a cutoff of 500 eV, a 2×2 mesh of k-points shifted from Γ by 0.5 and 0.5 of a step, Gaussian smearing of 0.01 eV and a dipole correction. Each gas is one molecule in a box, at the same cutoff. The PAW datasets are VASP's Cl_h, H_GW, O_GW_new and Si, whose projectors are applied in real space on slabs. Structures were converged on r²SCAN+rVV10's own forces, to 0.03 eV/Å unless a doubt says otherwise, by our optimiser, in which a learned potential only chooses the next point. Each energy is then a single point from a fresh start, with its total moment held at a whole number. Where a closed shell on a slab had orbitals that polarise easily, or a narrow gap, a start with opposed moments was tried too, and a triplet if that won, if the gap was narrow or, in r²SCAN+rVV10, if one atom had filled and empty levels close together. A molecule with a small gap was tried at other total moments. Other methods began from r²SCAN+rVV10's moments, and on a slab kept an open shell's total. The lowest state is given, and that search can miss a lower one. The values in HSE06-D3(BJ), rev-vdW-DF2 and RPBE are such single points on r²SCAN+rVV10's structures, and not those methods' own minima or saddles. RPBE has no dispersion term, so can put a state that dispersion binds, as it does a large adsorbed molecule, far too high. Short launches in RPBE start each run, seed its spins, and print the charges of r²SCAN+rVV10's orbitals, which they then hold still. Their energies and forces, of which VASP can warn, aren't used.", "search": "Paths were searched with the potential PET-MAD (PET-MAD-S 1.6, learned from r²SCAN without spin), with D3(BJ) added. From 2 choices of reacting atoms it relaxed 224 poses with the bonds half made, tried to climb from 35 of them to saddles, and drove the bonds from 20 other starts, and found 44 paths, repeats included. A second learned potential made 188 further searches for saddles and relaxed 200 poses of the adsorbed gas. The path that is given began as the second potential's proposal. 9 of the lowest paths were then tried in DFT. Each saddle has a negative curvature in DFT, and was followed down on both sides. A lower path, or another reaction altogether, may exist. Any barrier between the gas and the path's start wasn't searched for in DFT.", "clusters": "A value “on a cluster” is the slab's in HSE06-D3(BJ), plus the named method's less HSE06-D3(BJ)'s on H6Cl2OSi2, which is cut from each structure around the reacting atoms, with H on its 3 cut bonds. A gas is its own cluster. Those runs are PySCF's, all-electron and scalar-relativistic (X2C), with density fitting and no counterpoise correction. The functionals are in x2c-TZVPPall with added diffuse functions, and the VV10 and rVV10 terms are evaluated on densities that were converged without them. CCSD(T) is on restricted Hartree–Fock orbitals in x2c-TZVPPall, with a frozen core, and without the empty natural orbitals that MP2 and HSE06 hardly fill. MP2 adds those orbitals and the step to x2c-QZVPPall with diffuse functions, without extrapolating. Whatever the cluster leaves out, such as most of a molecule's binding by dispersion, stays the hybrid's. As a test of the cut, the change from r²SCAN+rVV10 to HSE06-D3(BJ) in the barrier differs by 0.02 eV between cluster and slab, or 3% of that value. In six other cases, ωB97M-V's values on a cluster lay a mean 0.07 eV (6%) from its values on the whole slab in our DFT code, mostly binding more, and 0.19 eV (25%) for one adsorption.", "zero_point_terms": "They are harmonic, from the vibrations of 9 atoms at and around the reacting bonds, with all the others held. Each is for r²SCAN+rVV10's own states, and needn't suit a method whose value is between others. DFT's are from central differences of 0.03 Å, which soften the turning of an X–H, so that a free H₂'s or HF's reads up to about 200i cm⁻¹. "}, "known_errors": ["This sort of step missed our check against measurements. Against 4 measured apparent activation energies, of silanes with silica's OH and of water with Al–CH₃, with zero-point terms added, r²SCAN+rVV10 was off by 0.27 eV on average (31% of their mean size), and too low in 2. On the same structures the error was 0.26 eV (30%) in HSE06-D3(BJ), 0.28 eV (33%) in rev-vdW-DF2, 0.48 eV (56%) in RPBE. Of 5 differences over 0.3 eV between those cases, r²SCAN+rVV10 had the right sign in 3, and was off by 0.45 eV (55%) on average. One reference was measured in supercritical CO₂, and one is our slope through two measured rates. No barrier of a metal precursor, or on a nitride, was checked. As a rough test of energies, one molecule's ligand exchanges in r²SCAN+rVV10 released this share of a whole cycle's measured heat, which includes the film's condensation: 72% for Al₂O₃. These checks, and any counts of repeated searches, are from calculations in our DFT code, another code. On our DFT code's structures for 81 cases, VASP's barriers and energies differed from that code's by a mean 0.016 eV in r²SCAN+rVV10 (1.4% of their mean size), by 0.009 eV or less in HSE06-D3(BJ) and RPBE (under 1%), and by 0.031 eV in rev-vdW-DF2 (3%). In the 38 quickest of 64 cases that were repeated whole, r²SCAN+rVV10's values differed by a median 0.013 eV (1%). But three of those searches ended with another path or site, and had values up to fourfold, or 1.5 eV, apart.", "In 97 random steps of this kind, searched with one potential, a second search with twice the tries found a path more than 0.1 eV lower, or one with no barrier, in 16, where barriers averaged 0.9 eV. Three slower ones hadn't ended, and neither search can find a mechanism that wasn't among its routes.", "In our DFT code, a finer k-mesh moved barriers and reaction energies by under 0.01 eV on average (under 1%), and by 0.17 eV at most.", "Energies are electronic ones, extrapolated to no smearing, with no zero-point, thermal or entropy terms and no spin–orbit coupling. They hold for this slab and coverage, and the slab's size wasn't varied for this case."], "reacting_bonds": {"site_and_mechanism": "at an OH bonded to one Si, with that group's own hydrogen", "bonds_to_form": ["H84–Cl88", "Si85–O83"], "bonds_to_break": ["O83–H84", "Si85–Cl88"]}, "outcome": "One saddle was found on the path.", "values": [{"quantity": "barrier", "definition": "The energy of the saddle less that of the adsorbed complex. The path itself starts 0.30 eV above the latter, and no barrier between those two was calculated.", "eV": {"r²SCAN+rVV10": 0.45, "CCSD(T) on a cluster": 0.55, "HSE06-D3(BJ)": 0.48, "rev-vdW-DF2": 0.44, "RPBE": 0.71, "ωB97M-V on a cluster": 0.5}, "agreement": "The slab's 3 methods with dispersion span 0.04 eV, or 9% of r²SCAN+rVV10's value.", "zero_point_term_to_add_eV": {"r²SCAN+rVV10": -0.01}}, {"quantity": "saddle's energy from the gas", "definition": "The energy of the saddle less that of the reactants apart. It's negative where the saddle lies below the gas's level.", "eV": {"r²SCAN+rVV10": -0.03, "CCSD(T) on a cluster": 0.01, "HSE06-D3(BJ)": -0.08, "rev-vdW-DF2": -0.05, "RPBE": 0.91, "ωB97M-V on a cluster": -0.07}, "agreement": "The slab's 3 methods with dispersion agree on the sign, and span 0.05 eV.", "zero_point_term_to_add_eV": {"r²SCAN+rVV10": 0.03}}, {"quantity": "reverse barrier", "definition": "The energy of the saddle less that of the path's end.", "eV": {"r²SCAN+rVV10": 0.61, "CCSD(T) on a cluster": 0.77, "HSE06-D3(BJ)": 0.62, "rev-vdW-DF2": 0.58, "RPBE": 0.59, "ωB97M-V on a cluster": 0.64}, "agreement": "The slab's 3 methods with dispersion span 0.04 eV, or 7% of r²SCAN+rVV10's value.", "zero_point_term_to_add_eV": {"r²SCAN+rVV10": 0.06}}, {"quantity": "largest rise", "definition": "Each method's own largest rise from one state to a later one, between the reactants and the products, among the states that it calculated. In r²SCAN+rVV10 it's from the adsorbed complex to the saddle.", "eV": {"r²SCAN+rVV10": 0.45, "CCSD(T) on a cluster": 0.55, "HSE06-D3(BJ)": 0.48, "rev-vdW-DF2": 0.44, "RPBE": 0.91, "ωB97M-V on a cluster": 0.5}, "agreement": "The slab's 3 methods with dispersion span 0.04 eV, or 9% of r²SCAN+rVV10's value.", "zero_point_term_to_add_eV": {"r²SCAN+rVV10": -0.01}}, {"quantity": "adsorption energy", "definition": "The energy of the adsorbed complex less that of the reactants apart. It's negative where the gas binds, before it reacts. Only places near the reacting sites were searched.", "eV": {"r²SCAN+rVV10": -0.48, "CCSD(T) on a cluster": -0.54, "HSE06-D3(BJ)": -0.56, "rev-vdW-DF2": -0.49, "RPBE": 0.19, "ωB97M-V on a cluster": -0.56}, "agreement": "The slab's 3 methods with dispersion agree on the sign, and span 0.08 eV, or 17% of r²SCAN+rVV10's value. RPBE, without dispersion, has the opposite sign to r²SCAN+rVV10.", "zero_point_term_to_add_eV": {"r²SCAN+rVV10": 0.04}}, {"quantity": "reaction energy", "definition": "The energy of the products apart less that of the reactants apart. It's negative where the step releases energy. The surface after was relaxed from this path's end, and may not be in its lowest form.", "eV": {"r²SCAN+rVV10": -0.38, "CCSD(T) on a cluster": -0.54, "HSE06-D3(BJ)": -0.43, "rev-vdW-DF2": -0.37, "RPBE": 0.0, "ωB97M-V on a cluster": -0.49}, "agreement": "The slab's 3 methods with dispersion agree on the sign, and span 0.06 eV, or 16% of r²SCAN+rVV10's value.", "zero_point_term_to_add_eV": {"r²SCAN+rVV10": -0.09}}, {"quantity": "reaction energy before anything leaves", "definition": "The energy of the path's end less that of the reactants apart.", "eV": {"r²SCAN+rVV10": -0.64, "CCSD(T) on a cluster": -0.76, "HSE06-D3(BJ)": -0.69, "rev-vdW-DF2": -0.62, "RPBE": 0.32, "ωB97M-V on a cluster": -0.71}, "agreement": "The slab's 3 methods with dispersion agree on the sign, and span 0.07 eV, or 11% of r²SCAN+rVV10's value. RPBE, without dispersion, has the opposite sign to r²SCAN+rVV10.", "zero_point_term_to_add_eV": {"r²SCAN+rVV10": -0.03}}, {"quantity": "desorption energy of what leaves", "definition": "The energy of the products apart less that of the path's end. It includes the surface's relaxation afterwards, and no barrier to it was searched for.", "eV": {"r²SCAN+rVV10": 0.26, "CCSD(T) on a cluster": 0.22, "HSE06-D3(BJ)": 0.26, "rev-vdW-DF2": 0.25, "RPBE": -0.32, "ωB97M-V on a cluster": 0.22}, "agreement": "The slab's 3 methods with dispersion agree on the sign, and span 0.01 eV, or 4% of r²SCAN+rVV10's value. RPBE, without dispersion, has the opposite sign to r²SCAN+rVV10.", "zero_point_term_to_add_eV": {"r²SCAN+rVV10": -0.06}}], "rate_constants": {"about": "log₁₀ of rates in s⁻¹ over one saddle at one site, by harmonic transition-state theory. Each takes its method's energies, and r²SCAN+rVV10's quantum vibrations of the atoms that the zero-point terms cover, with those under 50 cm⁻¹ raised to that. The spread is that of the methods with dispersion. It isn't the whole error, since tunnelling, other paths, anharmonic motion and the other atoms' entropy are left out. None is given where a barrier is too low for the theory, or from a molecule that the method binds by under 3kT. They haven't been checked against measurements, and aren't rates of growth or etching.", "tables": [{"of": "From the gas over the saddle. It's for a free site and an ideal gas at 1 Torr, and holds while adsorbed molecules mostly desorb again. None is given where they would mostly fill the site.", "rates": [{"celsius": 100, "log10_per_second": {"r²SCAN+rVV10": -0.1, "CCSD(T) on a cluster": -0.7, "HSE06-D3(BJ)": 0.5, "rev-vdW-DF2": 0.1, "RPBE": -12.8, "ωB97M-V on a cluster": 0.4}, "spread_in_decades": 1.2}, {"celsius": 200, "log10_per_second": {"r²SCAN+rVV10": 0.0, "CCSD(T) on a cluster": -0.5, "HSE06-D3(BJ)": 0.5, "rev-vdW-DF2": 0.2, "RPBE": -10.0, "ωB97M-V on a cluster": 0.4}, "spread_in_decades": 1.0}, {"celsius": 300, "log10_per_second": {"r²SCAN+rVV10": 0.0, "CCSD(T) on a cluster": -0.3, "HSE06-D3(BJ)": 0.5, "rev-vdW-DF2": 0.2, "RPBE": -8.2, "ωB97M-V on a cluster": 0.4}, "spread_in_decades": 0.8}, {"celsius": 400, "log10_per_second": {"r²SCAN+rVV10": 0.1, "CCSD(T) on a cluster": -0.2, "HSE06-D3(BJ)": 0.5, "rev-vdW-DF2": 0.3, "RPBE": -6.9, "ωB97M-V on a cluster": 0.4}, "spread_in_decades": 0.7}]}, {"of": "From the adsorbed complex over the saddle. The molecule can desorb instead, so this doesn't rank gases by how readily they react.", "rates": [{"celsius": 100, "log10_per_second": {"r²SCAN+rVV10": 6.0, "CCSD(T) on a cluster": 4.6, "HSE06-D3(BJ)": 5.6, "rev-vdW-DF2": 6.2, "RPBE": null, "ωB97M-V on a cluster": 5.4}, "spread_in_decades": 1.6}, {"celsius": 200, "log10_per_second": {"r²SCAN+rVV10": 7.3, "CCSD(T) on a cluster": 6.1, "HSE06-D3(BJ)": 6.9, "rev-vdW-DF2": 7.4, "RPBE": null, "ωB97M-V on a cluster": 6.7}, "spread_in_decades": 1.3}, {"celsius": 300, "log10_per_second": {"r²SCAN+rVV10": 8.1, "CCSD(T) on a cluster": 7.1, "HSE06-D3(BJ)": 7.8, "rev-vdW-DF2": 8.2, "RPBE": null, "ωB97M-V on a cluster": 7.6}, "spread_in_decades": 1.1}, {"celsius": 400, "log10_per_second": {"r²SCAN+rVV10": 8.6, "CCSD(T) on a cluster": 7.8, "HSE06-D3(BJ)": 8.4, "rev-vdW-DF2": 8.7, "RPBE": null, "ωB97M-V on a cluster": 8.3}, "spread_in_decades": 0.9}]}, {"of": "Backwards from the path's end over the saddle. The molecule can desorb instead, so this doesn't rank gases by how readily they react.", "rates": [{"celsius": 100, "log10_per_second": {"r²SCAN+rVV10": 2.9, "CCSD(T) on a cluster": 0.7, "HSE06-D3(BJ)": 2.7, "rev-vdW-DF2": 3.3, "RPBE": null, "ωB97M-V on a cluster": 2.4}, "spread_in_decades": 2.6}, {"celsius": 200, "log10_per_second": {"r²SCAN+rVV10": 4.8, "CCSD(T) on a cluster": 3.1, "HSE06-D3(BJ)": 4.7, "rev-vdW-DF2": 5.1, "RPBE": null, "ωB97M-V on a cluster": 4.4}, "spread_in_decades": 2.0}, {"celsius": 300, "log10_per_second": {"r²SCAN+rVV10": 6.0, "CCSD(T) on a cluster": 4.6, "HSE06-D3(BJ)": 5.9, "rev-vdW-DF2": 6.3, "RPBE": null, "ωB97M-V on a cluster": 5.7}, "spread_in_decades": 1.7}, {"celsius": 400, "log10_per_second": {"r²SCAN+rVV10": 6.9, "CCSD(T) on a cluster": null, "HSE06-D3(BJ)": 6.8, "rev-vdW-DF2": 7.1, "RPBE": null, "ωB97M-V on a cluster": null}}]}]}, "notes": ["A separate search over sites and conformers found no product of this equation alone that lies more than 0.05 eV below this path's.", "DFT's first path began at -0.05 eV from the reactants apart in r²SCAN+rVV10, had no saddle, and left the barrier unknown. It then tried the proposed paths that have saddles. This record gives the second path. The first's last energy is -0.24 eV.", "HSE06-D3(BJ)'s exact exchange is on VASP's coarser grid (PRECFOCK = Fast). "], "states": {"about": "All of these are r²SCAN+rVV10's, unless a key names another method. An atom's number is its place in the cell, and a bonded neighbour is any atom within about 1.3 times the sum of the covalent radii, which at a saddle can be a mere contact. Energies count from the surface before the step, with any arriving gas far away. An imaginary wavenumber is from DFT's curvature along a direction that the optimiser's model gave, so its size is roughly a lower limit. Stiff vibrations are the harmonic ones above 1300 cm⁻¹, of the atoms around the reacting bonds alone. A slab's gap and edges are those of the whole thin slab at its k-points, surface states and underside included, so they aren't the material's own. Those points omit Γ, so they can overstate even the slab's gap, and serve only to compare states. Where a molecule has no bound empty level, its LUMO is a state of its box. The dipole is the whole cell's, and is positive where its positive end is on top. Bader's charges are left out where their basins were doubtful, and on a slab with covalent bonds between like atoms, where their signs can mislead. Hirshfeld's are on another scale, and are usually several times smaller. ", "in_order": [{"state": "the surface before the step", "is": "a minimum", "lengths_Å": {"O83–H84": 0.96}, "stiff_vibrations_per_cm": [3674, 3788], "bonded_neighbours_Å": {"O83": "H84 0.96, Si56 1.67", "H84": "O83 0.96"}, "hirshfeld_charges_e": {"O83": -0.3, "H84": 0.17}, "gap_eV": {"r²SCAN+rVV10": 1.55, "HSE06-D3(BJ)": 1.99}, "band_edges_from_the_vacuum_eV": {"r²SCAN+rVV10": {"highest_filled": -4.94, "lowest_empty": -3.39}, "HSE06-D3(BJ)": {"highest_filled": -5.25, "lowest_empty": -3.26}}, "dipole_e_Å": 0.22}, {"state": "the arriving gas", "is": "a molecule of SiH₂Cl₂", "lengths_Å": {"Si85–Cl88": 2.04}, "stiff_vibrations_per_cm": [2263, 2276], "bonded_neighbours_Å": {"Si85": "H86 1.47, H87 1.47, Cl88 2.04, Cl89 2.04", "Cl88": "Si85 2.04"}, "hirshfeld_charges_e": {"Si85": 0.35, "Cl88": -0.11}, "homo_lumo_gap_eV": {"r²SCAN+rVV10": 7.39, "HSE06-D3(BJ)": 8.03}}, {"state": "the adsorbed complex", "is": "a minimum off the path, the lowest that was found with the gas whole, which may lie at another site", "energy_eV": -0.48, "lengths_Å": {"Si85–Cl88": 2.05, "Cl89–H82": 2.31, "Si85–O83": 2.83}, "stiff_vibrations_per_cm": [2260, 2301, 3677, 3698], "bonded_neighbours_Å": {"H82": "O81 0.97", "O83": "H84 0.97, Si56 1.67", "Si85": "H86 1.47, H87 1.47, Cl88 2.05, Cl89 2.06", "Cl88": "Si85 2.05", "Cl89": "Si85 2.06"}, "hirshfeld_charges_e": {"H82": 0.11, "O83": -0.28, "Si85": 0.33, "Cl88": -0.11, "Cl89": -0.07}, "gap_eV": {"r²SCAN+rVV10": 1.56, "HSE06-D3(BJ)": 2.0}, "dipole_e_Å": 0.03}, {"state": "the path's start", "is": "a minimum", "energy_eV": -0.18, "lengths_Å": {"H84–Cl88": 2.56, "Si85–O83": 1.76, "O83–H84": 1.01, "Si85–Cl88": 2.16}}, {"state": "the saddle", "is": "a saddle", "energy_eV": -0.03, "lengths_Å": {"H84–Cl88": 2.11, "Si85–O83": 1.77, "O83–H84": 0.99, "Si85–Cl88": 2.31}, "angles_deg": {"O83–H84–Cl88": 116, "Si85–Cl88–H84": 60, "H84–O83–Si85": 103, "Cl88–Si85–O83": 81}, "stiff_vibrations_per_cm": [2274, 2321, 3358, 3621], "bonded_neighbours_Å": {"O83": "H84 0.99, Si85 1.77, Si56 1.79", "H84": "O83 0.99", "Si85": "H87 1.46, H86 1.47, O83 1.77, Cl89 2.22, Cl88 2.31", "Cl88": "Si85 2.31"}, "hirshfeld_charges_e": {"O83": -0.18, "H84": 0.13, "Si85": 0.36, "Cl88": -0.19}, "gap_eV": {"r²SCAN+rVV10": 1.56, "HSE06-D3(BJ)": 2.0}, "dipole_e_Å": -0.29}, {"state": "the path's end", "is": "a minimum", "energy_eV": -0.64, "lengths_Å": {"H84–Cl88": 1.31, "Si85–O83": 1.64, "O83–H84": 1.78, "Si85–Cl88": 3.73}, "stiff_vibrations_per_cm": [2271, 2287, 2513, 3567], "bonded_neighbours_Å": {"O83": "Si85 1.64, Si56 1.70", "H84": "Cl88 1.31", "Si85": "H86 1.47, H87 1.47, O83 1.64, Cl89 2.06", "Cl88": "H84 1.31"}, "hirshfeld_charges_e": {"O83": -0.28, "H84": 0.08, "Si85": 0.41, "Cl88": -0.03}, "gap_eV": {"r²SCAN+rVV10": 1.55, "HSE06-D3(BJ)": 1.99}, "dipole_e_Å": 0.11}, {"state": "the surface after the step", "is": "a minimum", "lengths_Å": {"Si85–O83": 1.61}, "stiff_vibrations_per_cm": [2258, 2280, 3679], "bonded_neighbours_Å": {"O83": "Si85 1.61, Si56 1.67", "Si85": "H86 1.47, H87 1.47, O83 1.61, Cl89 2.08"}, "hirshfeld_charges_e": {"O83": -0.31, "Si85": 0.41}, "gap_eV": {"r²SCAN+rVV10": 1.55, "HSE06-D3(BJ)": 1.99}, "band_edges_from_the_vacuum_eV": {"r²SCAN+rVV10": {"highest_filled": -4.99, "lowest_empty": -3.44}, "HSE06-D3(BJ)": {"highest_filled": -5.3, "lowest_empty": -3.31}}, "dipole_e_Å": 0.18}, {"state": "the leaving gas", "is": "a molecule of HCl", "lengths_Å": {"H84–Cl88": 1.28}, "stiff_vibrations_per_cm": [2974], "bonded_neighbours_Å": {"H84": "Cl88 1.28", "Cl88": "H84 1.28"}, "hirshfeld_charges_e": {"H84": 0.11, "Cl88": -0.11}, "homo_lumo_gap_eV": {"r²SCAN+rVV10": 7.79, "HSE06-D3(BJ)": 8.31}}]}, "structures": {"about": "Positions in Å of the reacting groups and the atoms that hold them, with the vacuum along +z. The slab is periodic in its plane, so two bonded atoms may be printed a cell apart. The minima and saddles are r²SCAN+rVV10's.", "the path's start": "Si56 11.48 2.22 14.90; O83 11.37 3.11 16.45; H84 11.95 3.93 16.48; Si85 10.42 2.89 17.92; H86 8.97 2.79 17.67; H87 11.12 2.53 19.15; Cl88 10.47 5.02 18.27; Cl89 10.59 0.59 17.39", "the saddle": "Si56 11.43 2.20 14.82; O83 11.12 3.03 16.38; H84 11.27 4.01 16.32; Si85 10.59 2.82 18.05; H86 9.14 2.86 18.28; H87 11.61 2.74 19.10; Cl88 10.71 5.12 18.03; Cl89 10.62 0.62 17.68", "the path's end": "Si56 11.42 2.18 14.92; O83 11.05 2.62 16.52; H84 10.78 4.35 16.83; Si85 11.46 2.02 17.99; H86 10.75 2.81 19.00; H87 12.92 2.00 18.18; Cl88 10.77 5.61 17.21; Cl89 10.81 0.07 18.13"}, "run_times": ["search for the step's paths with the learned potential PET-MAD and D3(BJ) (89 atoms): 3,472 s on 16 vCPUs (AMD EPYC).", "first guesses at the step's saddles with the learned potential PET-MAD and D3(BJ) (89 atoms): 378 s on 16 vCPUs (AMD EPYC).", "searches for saddles and their ends with a learned potential, and not DFT, 3 runs (89 atoms): 41 to 140 s each on one shared H100.", "relaxations with a learned potential, and not DFT, 2 runs (87 to 89 atoms): 20 to 33 s each on one shared H100.", "checks of the proposed structures with the learned potential PET-MAD and D3(BJ), 2 runs (89 atoms): 29 to 228 s each on 8 vCPUs (AMD EPYC, Intel Xeon).", "search for the lowest product with the learned potential PET-MAD and D3(BJ) (89 atoms): 413 s on 16 vCPUs (AMD EPYC).", "single points of a molecule or a capped cluster in HSE06-D3(BJ), ωB97M-V, r²SCAN+rVV10, in a triple-zeta basis, in PySCF, 7 runs (2 to 11 atoms): 12 to 77 s each on 8 vCPUs (AMD EPYC, Intel Xeon).", "CCSD(T) of a molecule or a capped cluster in a triple-zeta basis, with MP2 in a quadruple-zeta one, in PySCF, 7 runs (2 to 11 atoms): 7 to 173 s each on 8 vCPUs (AMD EPYC, Intel Xeon)."]}